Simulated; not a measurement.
{"formula": "LaTaGe3", "space_group": "P6_3/mmc", "property": "plasma frequency and Fermi velocity", "method": {"name": "r²SCAN", "program": "The DFT code and BoltzTraP2 26.3.1", "known_error": "In our tests on 28 metals, its plasma frequencies missed the measured ones by 13% in the median and were mostly too high, most of all in the magnets Fe and FeSn, at 1.7 and 2.6 times the measured."}, "notes": ["BoltzTraP2 interpolated the bands from 576 irreducible k-points. The sums over the Fermi surface are at 300 K, without spin–orbit coupling. The plasma frequency is Drude's, unscreened. All electrons are taken to have one mean free path λ, which isn't calculated. Correlations that make electrons heavier are left out."], "structure": {"cell": {"a": 6.38, "c": 5.864}, "sites": [["La", "2c", "1/3", "2/3", 0.25], ["Ta", "2a", 0, 0, 0], ["Ge", "6h", 0.8001, 0.6002, 0.25]], "relaxed_in": "r²SCAN", "starting_structure": "a calculated one from the Alexandria database"}, "values": {"plasma_frequency_eV": 3.41, "rms_fermi_velocity_1e5_m_per_s": 4.31, "resistivity_times_mean_free_path_1e-16_ohm_m2": 21.3, "lowest_plasma_frequency_eV": 3.22, "highest_plasma_frequency_eV": 3.75, "resistivity_times_mean_free_path_along_best_axis_1e-16_ohm_m2": 18.0, "resistivity_times_mean_free_path_along_worst_axis_1e-16_ohm_m2": 23.6}, "ground_state": {"method": "r²SCAN", "program": "dft", "energy_above_hull_meV_per_atom": 0, "magnetic_order": "none"}, "notes_on_the_results": {"notes": ["The plasma frequency is 3.22 eV in the ab plane and 3.75 along c, with a root mean square of 3.41. On their own k-mesh, these sums have 0.49 states per eV and atom at the Fermi level.", "The resistivity times λ is 23.6 × 10⁻¹⁶ Ω m² in the ab plane and 18.0 along c, with a harmonic mean of 21.3."]}, "run_times": {"this_property": ["r²SCAN single point with band energies (10 atoms, 252 k-points, bands at 50 k-points): 29 s on 4 vCPUs (AMD EPYC).", "r²SCAN single point with band energies, 6 runs (10 atoms, 252 k-points): from 9 s (bands at 243 k-points) to 25 s (bands at 320 k-points) on 16 vCPUs (AMD EPYC), summing to 1.7 min.", "BoltzTraP2, band interpolation and Boltzmann transport, 4 runs (10 atoms): from 4 s (4 bands, 50 irreducible k-points) to 6 s (6 bands, 576 irreducible k-points) on 4 vCPUs (Intel Xeon), summing to 18 s.", "Together these used 30 vCPU-minutes."]}}